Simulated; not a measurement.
{"property": "adsorption energy", "adsorbate": "BH3", "adsorbate_name": "borane", "adsorbate_formula": "H3B", "surface": "bare NiAl(110)", "series": ["Adsorption of compounds of B on bare NiAl(110), changing the ligands", "Adsorption of the compounds MH3 on bare NiAl(110), changing the central atom M", "Adsorption of BH3 on bare silicides and aluminides, changing the compound"], "definition": "The energy of the slab with one adsorbate, less those of the relaxed clean slab and the free adsorbate, so that a negative one means binding. It has no zero-point, thermal or spin–orbit term.", "method": "Plane-wave PAW DFT, with a dipole correction and Gaussian smearing of 0.2 eV, extrapolated to none. r²SCAN+rVV10 relaxed the slabs at a cutoff of 570 eV with a shifted 2×2 mesh, and their energies are single points with a Γ-centred 3×3 mesh. rev-vdW-DF2, vdW-DF2 and RPBE each relaxed the lowest structure and its references again, with no search of its own (so a looser form may be lower in it) and with the slab scaled to its own lattice, at 510 eV (570 for vdW-DF2). The free adsorbate is in a box, at Γ with 0.01 eV of smearing. The DFT code's cutoffs are the middle of a smooth edge, and its single points have its search for lower electronic states. The slab's runs have no spin.", "slab": "The slab was cut from the bulk crystal, with 4 atomic layers. The lowest 2 are held at the bulk's places. Its cell has 32 Ni and 32 Al, and one adsorbate on one side, which is 1.08 per nm².", "search": "The learned potential PET-MAD with D3 and another learned potential proposed poses from 208 starts and 48 further moves. DFT took a few steps in 8 trials, and went on to relax 2. The search was for the whole molecule, and didn't look for its reactions, whose products may lie much lower. Starts were put in contact, so a barrier may lie between the gas and a structure here.", "known_errors": "Against 16 measured energies of NH₃ and small organic molecules on Cu, Ag, Au and Pt, r²SCAN+rVV10 failed our check. It missed them by 0.22 eV on average (31% of their mean), always binding too strongly, and changes between like cases by 0.22 eV (42%). The other methods' errors in the energies were 11% in rev-vdW-DF2, 34% in vdW-DF2 and 55% in RPBE (4 cases). None of those adsorbates had B. Against the RPA on its own structures, on Cu, Ru, Mo and TiN, r²SCAN+rVV10 bound molecules more strongly by 0.42 eV on average (44%, in 38 cases), and atoms and radicals by 0.45 eV (12%, in 17). rev-vdW-DF2 did so by 21% and 13%. In 70 random cases, two searches that were at least as thorough as this one differed by over 0.05 eV in five (by up to 1.2 eV, or about 50%), and in a sixth only one of them found a minimum with the molecule whole. So a lower structure is missed in a few per cent or more. In 25 cases, 1.3 to 2 times the area moved the energy by 0.02 eV on average (1%), and 0.19 at most. On ten metallic faces two more held layers moved CO's and O's energies by 0.06 eV on average (2%), and by 0.13 at most.", "notes": ["The energies count from a single molecule, but its vapour can be largely dimers or larger clusters, from which it would bind less strongly."], "adsorption_energy_eV": {"r²SCAN+rVV10": -1.86, "rev-vdW-DF2": -1.66, "vdW-DF2": -0.75, "RPBE": -1.24}, "agreement": "The 4 functionals agree on the sign. They span 1.11 eV, or 60% of r²SCAN+rVV10's value.", "the_same_from_half_of_B2H6_eV": {"r²SCAN+rVV10": -0.78, "rev-vdW-DF2": -0.64, "vdW-DF2": -0.04, "RPBE": -0.27}, "log10_of_the_desorption_rate_per_s": {"about": "Only an estimate, which takes the binding energy for the barrier. Its prefactor of 1e15 per second is assumed, and could be off by two or three powers of ten. Each 0.1 eV of error in the energy is about another, and r²SCAN+rVV10 mostly binds too strongly, so the true rate is probably higher, and may lie outside the range. A reaction may come first.", "150 °C": {"r²SCAN+rVV10": -7, "range_over_the_functionals": [-7, 6]}, "300 °C": {"r²SCAN+rVV10": -1, "range_over_the_functionals": [-1, 8]}}, "in_r²SCAN+rVV10": {"geometry": {"about": "A bond here is a distance within 0.4 Å of the sum of two covalent radii, or 0.3 Å with H.", "binding": "Its B is bonded to 1 Al and 2 Ni of the surface; 1 of its H is bonded to 1 Ni of the surface.", "bonds_to_the_surface": {"adsorbate B (which had bonds to 3 H) to surface Ni": {"ang": [2.13, 2.18], "bond_index_ICOBI": [0.21, 0.32]}, "adsorbate H (which had bonds to 1 B) to surface Ni": {"ang": [1.65], "bond_index_ICOBI": [0.13]}, "adsorbate B (which had bonds to 3 H) to surface Al": {"ang": [2.21], "bond_index_ICOBI": [0.46]}}, "height_of_its_lowest_B_over_the_outermost_Al_and_Ni_ang": 1.58, "its_most_changed_bonds_free_and_adsorbed_ang": {"B–H": [[1.191, 1.311], [1.19, 1.259], [1.19, 1.199]]}, "angles_free_and_adsorbed_deg": {"at its bonded B": [[120.0, 120.0, 120.0], [103.0, 105.3, 106.2]]}, "largest_move_in_the_slab_but_for_H_ang": {"Ni": 0.14}, "shortest_distance_to_its_periodic_images_ang": 7.92}, "parts_of_the_energy_eV": {"straining_the_slab": 0.14, "straining_the_adsorbate": 1.59, "joining_the_two_in_those_shapes": -3.59}, "rVV10's_term_within_the_whole_eV": -0.16, "bader_charges_e": {"net_on_the_adsorbate's_atoms": -0.78, "at_its_closest_bonds_before_and_after": {"adsorbate H (which had bonds to 1 B)": [-0.64, -0.49], "surface Ni": [-1.81, -1.3], "adsorbate B (which had bonds to 3 H)": [1.93, 1.01], "surface Al": [1.51, 1.9]}}, "dipole_of_the_free_adsorbate_debye": 0.0, "work_function_clean_and_covered_eV": [4.87, 4.88], "d_band_centre_of_the_clean_site_from_the_fermi_level_eV": {"Ni": -1.65}, "vibrations": {"about": "Harmonic and unscaled. The slab is fixed but for atoms bonded to the adsorbate (unless 6.5 or more times as heavy as their partner), so some modes are partly the slab's. The zero-point change is with all of it fixed. The adsorbed list has only modes with over 12% of their kinetic energy on the adsorbate. Modes against the surface are rough, and those under 100 cm⁻¹ aren't listed.", "free_per_cm": [2690, 2689, 2552, 1195, 1195, 1156], "adsorbed_per_cm": [2552, 2103, 1789, 1354, 1223, 924, 740, 510, 489, 427, 369, 304, 270, 184], "change_of_zero_point_energy_on_adsorption_eV": 0.07}, "other_relaxed_structures": [{"binding": "Its B is bonded to 1 Al and 2 Ni of the surface; 2 of its H are each bonded to 1 Ni of the surface.", "closest_bonds": ["adsorbate B (which had bonds to 3 H) to surface Ni, 2.11 Å", "adsorbate B (which had bonds to 3 H) to surface Ni, 2.12 Å"], "energy_from_the_same_zero_eV": -1.82}], "structure": {"about": "In Å, from the slab's nearest atom, with z along the outward normal.", "cell_ang": [[11.43, 0.0, 0.0], [-5.715, 8.082, 0.0], [0.0, 0.0, 23.0]], "adsorbate": ["B 1.38 -0.46 1.56", "H 1.32 -1.66 1.94", "H 0.13 -0.06 1.64", "H 1.97 0.12 2.43"], "nearest_atoms_of_the_slab": ["Ni 0.00 0.00 0.00", "Al 1.43 -2.15 0.13", "Ni 2.74 -0.02 -0.08", "Al 1.41 2.03 0.06", "Al -1.49 1.98 0.06", "Al -1.49 -2.08 0.03", "Ni -0.05 -4.09 -0.13", "Al 4.25 -2.06 0.06", "Ni -2.92 -0.06 -0.13", "Ni 2.84 -4.11 -0.14", "Al 1.38 -0.06 -2.03", "Al 4.25 1.96 0.07"]}}, "as_the_other_functionals_relaxed_it": {"rev-vdW-DF2": {"lattice_longer_by_percent": 0.8, "bond_from_its_B_to_Ni_ang": 2.15}, "vdW-DF2": {"lattice_longer_by_percent": 2.8, "bond_from_its_B_to_Ni_ang": 2.25}, "RPBE": {"lattice_longer_by_percent": 2.1, "bond_from_its_B_to_Ni_ang": 2.17}}, "orbital_levels_from_the_vacuum_eV": {"about": "An empty level within 1.2 eV of the vacuum is left out.", "r²SCAN+rVV10": {"free_adsorbate": {"highest_filled": -8.79, "lowest_empty": -2.52}}}, "runs_below": "They are those on the slab with its adsorbate, and any that ran out of memory. The references' had like inputs, and are left out with their warnings. The first steps were stopped after six on purpose, which the DFT code can call a failure.", "run_times": ["relaxations with a learned potential, and not DFT (68 atoms): 22 s on one shared H100.", "search for poses with the learned potential PET-MAD-S 1.6.0 and D3 (68 atoms): 400 s on 16 vCPUs (Intel Xeon).", "r²SCAN+rVV10 first steps from several poses in the DFT code, 2 runs (68 atoms): 359 to 390 s each on 8 vCPUs (AMD EPYC, Intel Xeon).", "r²SCAN+rVV10 relaxation (68 atoms): 73 s on 8 vCPUs (Intel Xeon).", "r²SCAN+rVV10 forces at displaced structures, for vibrations, in the DFT code (68 atoms): 1,110 s on 8 vCPUs (AMD EPYC).", "r²SCAN+rVV10 single point, 2 runs (68 atoms): 237 to 300 s each on 8 vCPUs (AMD EPYC).", "rev-vdW-DF2 relaxation (68 atoms): 82 s on 8 vCPUs (AMD EPYC).", "rev-vdW-DF2 single point (68 atoms): 63 s on 8 vCPUs (Intel Xeon).", "vdW-DF2 relaxation (68 atoms): 93 s on 8 vCPUs (AMD EPYC).", "vdW-DF2 single point (68 atoms): 81 s on 8 vCPUs (AMD EPYC).", "RPBE relaxation (68 atoms): 62 s on 8 vCPUs (Intel Xeon).", "RPBE single point (68 atoms): 59 s on 8 vCPUs (Intel Xeon)."]}